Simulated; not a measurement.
{"formula": "NiScGaO4", "space_group": "Imma", "property": "orbital make-up of the electronic states", "method": {"name": "r²SCAN+U (U = 2.4 eV on Ni), with Löwdin's projections of the states", "program": "our DFT code", "known_error": "In our tests on eleven compounds of Cr to Ni, VASP's U, which acts on other orbitals than our DFT code's, gave the d states 1 to 9 points more of the valence edge, in one made the lowest empty state another band's, and moved the d states' centre up by up to 0.4 eV and the anion's p down by up to 0.6 in the five where those were compared, while another choice of orbitals often changes a share by 10 to 60% of itself."}, "notes": ["Our DFT code projects the states on free atoms' orbitals, made orthogonal by Löwdin's method, and our own script averages over energy, so counts and shares are approximate.", "A shell's centre is the mean energy of the middle 80% of its filled states, over all its element's atoms, and its marks are the means around their 10% and 90% points. Its count includes its share of the bonds, so a formally empty shell has one too.", "What a shell has below the lowest energy that is counted, as in the 2s bands of N, O and F, is left out, so its count can be short.", "Energies are from the valence-band top, and states are counted down to −12 eV, or −17 for Ga 4s. A shell may have gaps between its marks, so its centre is a mean and needn't be a level. Weight in a distant band can pull a mark far out, and the centre too.", "The U lowers the filled states of the shell that it acts on and raises the empty ones, so these figures depend on its size.", "The shares of the highest filled and the lowest empty state are means over any states that are degenerate with them. Those within 0.3 eV can differ, since a flatter band nearby can outweigh that state.", "The rest of the states lies in shells that aren't named, such as most elements' outer s, or in no orbital, as between the atoms. Most metals' empty p shells aren't projected on, so their neighbours' counts and shares take in part of that weight.", "The d shell of Sc is wide enough to take in part of the neighbours' states, so its weight in the filled states can be too high.", "The remaining notes are on the crystal's structure and ground state.", "In our tests on oxides of divalent Mn or Ni, the gap in r²SCAN with a U was mostly too narrow, by up to 1.8 eV.", "r²SCAN+U can choose the wrong magnetic order, or give one to a crystal that really has none."], "structure": {"cell": {"a": 5.93, "b": 6.087, "c": 8.394}, "sites": [["Ni", "4c", 0.25, 0.25, 0.25], ["Sc", "4a", 0, 0, 0], ["Ga", "4e", 0, 0.25, 0.6269], ["O", "8h", 0, 0.0063, 0.2493], ["O", "8i", 0.2421, 0.25, 0.0017]], "relaxed_in": "r²SCAN+U (U = 2.4 eV on Ni)", "starting_structure": "a calculated one from the Alexandria database"}, "values": {"filled_shells": {"Ni 3d": {"electrons_per_atom": 8.2, "centre_eV": -2.77, "lower_mark_eV": -5.2, "upper_mark_eV": -1.0}, "Sc 3d": {"electrons_per_atom": 1.2, "centre_eV": -3.55, "lower_mark_eV": -5.7, "upper_mark_eV": -1.9}, "Ga 4s": {"electrons_per_atom": 0.5, "centre_eV": -6.23, "lower_mark_eV": -6.9, "upper_mark_eV": -3.7}, "Ga 4p": {"electrons_per_atom": 0.7, "centre_eV": -4.18, "lower_mark_eV": -5.5, "upper_mark_eV": -2.0}, "O 2p": {"electrons_per_atom": 5.0, "centre_eV": -3.0, "lower_mark_eV": -5.5, "upper_mark_eV": -1.0}}, "shares_within_0.3_eV_of_the_valence_band_top_percent": {"O 2p": 75, "Ni 3d": 21, "Sc 3d": 2, "the rest": 1}, "shares_within_0.3_eV_of_the_conduction_band_bottom_percent": {"Sc 3d": 34, "Ga 4s": 25, "O 2p": 5, "Ni 3d": 4, "Ga 4p": 1, "the rest": 31}, "shares_of_the_highest_filled_state_percent": {"O 2p": 77, "Ni 3d": 20, "Sc 3d": 2, "the rest": 1}, "shares_of_the_lowest_empty_state_percent": {"Sc 3d": 29, "Ga 4s": 27, "Ni 3d": 3, "O 2p": 2, "the rest": 38}}, "ground_state": {"method": "r²SCAN+U", "program": "our DFT code", "energy_above_hull_meV_per_atom": 29, "magnetic_order": "antiferromagnetic"}, "run_times": {"this_property": ["Our DFT code, r²SCAN+U single point with density of states (28 atoms, 60 k-points, 630-point k-mesh for the density of states, spin-polarised): 97 s on 16 vCPUs (AMD EPYC)."]}}